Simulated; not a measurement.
{"formula": "Na4GeSe4·14H2O", "space_group": "C2", "property": "spin–orbit splittings at the band edges", "method": {"name": "r²SCAN with spin–orbit coupling", "program": "dft", "known_error": "In our tests on 11 semiconductors with no atom heavier than tellurium, r²SCAN's split-off energies were typically 5% under the measured ones (in Carrier and Wei, arXiv:cond-mat/0403409), while its gaps are usually too narrow, and its spin splittings have had only one test against measurement (Sakano et al., arXiv:1205.3005)."}, "notes": ["The bands, and so the gap, were made self-consistent with spin–orbit coupling, with no atom moved.", "Coordinates of k are in the reciprocal axes of the conventional cell.", "The remaining notes are on the crystal's structure and ground state.", "The gap in r²SCAN+rVV10 is typically 20 to 30% too narrow, by our tests."], "values": {"r²SCAN_gap_without_the_coupling_eV": 2.76, "r²SCAN_gap_with_the_coupling_eV": 2.7, "valence_top_at": "near k = (0.58, 0, −0.5)", "conduction_bottom_at": "Γ", "valence_spin_splitting_meV": 55, "conduction_spin_splitting_meV": 0, "conduction_spin_splitting_coefficient_α_eV_Å": "under 0.05"}, "structure": {"cell": {"a": 12.746, "b": 10.876, "c": 8.043, "beta": 107.72}, "sites": [["Na", "4c", 0.1445, 0, 0.5898], ["Na", "4c", 0.1659, 0.2955, 0.3211], ["Ge", "2a", 0, 0.7152, 0], ["O", "4c", 0.0072, 0.0229, 0.3069], ["O", "4c", 0.0298, 0.2836, 0.8159], ["O", "4c", 0.141, 0.7858, 0.5533], ["O", "4c", 0.1416, 0.2147, 0.5785], ["O", "4c", 0.1709, 0.151, 0.0929], ["O", "4c", 0.1869, 0.4916, 0.4779], ["O", "4c", 0.2229, 0.437, 0.1416], ["H", "4c", 0.0386, 0.9674, 0.2379], ["H", "4c", 0.0104, 0.1042, 0.2604], ["H", "4c", 0.0404, 0.3729, 0.8294], ["H", "4c", 0.0823, 0.247, 0.9199], ["H", "4c", 0.091, 0.2439, 0.6399], ["H", "4c", 0.1034, 0.7298, 0.6119], ["H", "4c", 0.1139, 0.7662, 0.4297], ["H", "4c", 0.1213, 0.5334, 0.4025], ["H", "4c", 0.1514, 0.0636, 0.0845], ["H", "4c", 0.1693, 0.4898, 0.0599], ["H", "4c", 0.1804, 0.4984, 0.5941], ["H", "4c", 0.213, 0.241, 0.6592], ["H", "4c", 0.248, 0.1506, 0.095], ["H", "4c", 0.2345, 0.9022, 0.9306], ["Se", "4c", 0.0484, 0.5893, 0.7946], ["Se", "4c", 0.1504, 0.8408, 0.1378]], "relaxed_in": "r²SCAN+rVV10", "starting_structure": "a measured one from the Crystallography Open Database"}, "ground_state": {"method": "r²SCAN+rVV10", "program": "dft", "energy_above_hull_meV_per_atom": 0, "magnetic_order": "none"}, "notes_on_the_results": {"notes": ["Without the coupling, neither edge is a threefold level that lies clear of the other bands, so no split-off energy is given.", "Spins at the valence edge: the band's two branches lie 55 meV apart, with their spins along [3 0 2]. The edge is a valley away from the k-points at which time reversal makes them meet, so it has no linear coefficient. Of such points the band comes nearest to the edge at the zone-boundary point k = (0.5, 0.5, −0.5), 25 meV lower, near which its branches part by 2αk, with α of 0.21 eV Å roughly along [0 1 1] and next to nothing across it.", "Spins at the conduction edge: the band's two branches lie within 1 meV of each other. Near Γ they have no splitting that is linear in k, or one with a coefficient under 0.05 eV Å. The fit gives about 0.027, which is too small to be resolved here.", "The remaining notes are on the crystal's structure and ground state.", "Its volume ends 5% smaller than in the measured structure from which it began. The calculation leaves out thermal and zero-point expansion."]}, "run_times": {"this_property": ["r²SCAN single point, 2 runs (51 atoms): 11 s (18 k-points) and 24 s (80 k-points) on 16 vCPUs (AMD EPYC).", "r²SCAN single point with band energies, 2 runs (51 atoms, 18 k-points): 20 s (bands at 24 k-points) and 22 s (bands at 35 k-points) on 16 vCPUs (AMD EPYC).", "r²SCAN+SOC single point with band energies (51 atoms, 18 k-points, with a search for the band edges over many further k-points): 2.1 min on 16 vCPUs (AMD EPYC).", "Together these used 54 vCPU-minutes."]}}